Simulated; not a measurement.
{"formula": "Zr2Ni4AlSi3", "space_group": "P-4m2", "property": "orbital make-up of the electronic states", "method": {"name": "r²SCAN, with Löwdin's projections of the states", "program": "our DFT code", "known_error": "In our tests on 61 crystals, our DFT code and VASP agreed within 0.05 eV on a centre and 1 point on a share nine times in ten, but another choice of orbitals often changes a share by 10 to 60% of itself, and typically moves a centre by 0.1 eV, or by 0.3 for an early metal's d and 0.7 for a metal's p."}, "notes": ["Our DFT code projects the states on free atoms' orbitals, made orthogonal by Löwdin's method, and our own script averages over energy, so counts and shares are approximate.", "A shell's centre is the mean energy of the middle 80% of its filled states, over all its element's atoms, and its marks are the means around their 10% and 90% points. Its count includes its share of the bonds, so a formally empty shell has one too.", "Energies are from the Fermi level, and states are counted down to −12 eV, or −17 for Zr 4d, Al 3p and Si 3p. A shell may have gaps between its marks, so its centre is a mean and needn't be a level. Weight in a distant band can pull a mark far out, and the centre too.", "Densities of states are of both spins, and are converged to about 5%, except beside narrow peaks and in dips. Those at the Fermi level are averaged over about 0.1 eV, so beside a steep edge they take in its tail.", "The rest of the states lies in shells that aren't named, such as most elements' outer s, or in no orbital, as between the atoms. Most metals' empty p shells aren't projected on, so their neighbours' counts and shares take in part of that weight."], "values": {"filled_shells": {"Zr 4d": {"electrons_per_atom": 3.1, "centre_eV": -2.49, "lower_mark_eV": -6.6, "upper_mark_eV": -0.4}, "Ni 3d": {"electrons_per_atom": 8.9, "centre_eV": -2.53, "lower_mark_eV": -4.2, "upper_mark_eV": -1.1}, "Al 3p": {"electrons_per_atom": 2.4, "centre_eV": -4.15, "lower_mark_eV": -9.7, "upper_mark_eV": -0.8}, "Si 3p": {"electrons_per_atom": 3.1, "centre_eV": -3.94, "lower_mark_eV": -6.4, "upper_mark_eV": -1.1}}, "states_at_the_fermi_level_per_eV_per_atom": 0.43, "mean_states_per_eV_per_atom_in_ranges_from_the_fermi_level": {"−1.5 to 0 eV": 0.67, "−0.3 to 0 eV": 0.58, "0 to 0.3 eV": 0.4, "0 to 1.5 eV": 0.33}, "shares_at_the_fermi_level_percent": {"Ni 3d": 41, "Zr 4d": 31, "Si 3p": 15, "Al 3p": 4, "the rest": 9}, "states_at_the_fermi_level_per_eV_per_atom_of_its_element": {"Zr 4d": 0.67, "Ni 3d": 0.45, "Al 3p": 0.17, "Si 3p": 0.22}}, "structure": {"cell": {"a": 3.816, "c": 9.457}, "sites": [["Zr", "2g", 0, 0.5, 0.2448], ["Ni", "1a", 0, 0, 0], ["Ni", "1b", 0.5, 0.5, 0], ["Ni", "2g", 0, 0.5, 0.636], ["Al", "1c", 0.5, 0.5, 0.5], ["Si", "1d", 0, 0, 0.5], ["Si", "2g", 0, 0.5, 0.8676]], "relaxed_in": "r²SCAN", "starting_structure": "a calculated one from the Alexandria database"}, "ground_state": {"method": "r²SCAN", "program": "our DFT code", "energy_above_hull_meV_per_atom": 37, "magnetic_order": "none"}, "notes_on_the_results": {"notes": ["Within 1.5 eV of the Fermi level the density of states, per eV and atom and averaged over about 0.1 eV, is highest (0.88) at −1.00 eV. Within 1.5 eV of the Fermi level it is lowest (0.16) at +1.45 eV."]}, "run_times": {"this_property": ["Our DFT code, r²SCAN single point with density of states (10 atoms, 324 k-points, 2,023-point k-mesh for the density of states): 27 s on 16 vCPUs (AMD EPYC)."]}}